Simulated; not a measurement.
{"formula": "TaNb2Ru", "space_group": "P4/mmm", "property": "Mössbauer parameters", "of": {"nucleus": "99Ru"}, "method": {"name": "r²SCAN", "program": "dft", "known_error": "In our tests its isomer shifts missed 11 measured ones by 0.06 mm/s on average, of a range of 1.9."}, "notes": ["The parameters are for atoms at rest. Velocities are for the γ ray of 89.4 keV. The coupling is eQVzz, for the excited level's tabulated quadrupole moment Q of +231 mb (Stone, IAEA, INDC(NDS)-0833, 2021).", "The isomer shift is against Ru metal, from the density at the nucleus by a straight line that is fitted to the measured shifts of 11 sites. Four of those are complex ions, which we calculated in salts of our own choice. We haven't compared this nucleus's calculated couplings with measured ones.", "Spin–orbit coupling is left out, which can move the gradients at and beside Ta. In our tests it moved some heavy elements' by next to nothing, and Bi's in Bi₂Se₃ by over half."], "caution": "The crystal's structure or ground state is in some doubt; see the notes after the results.", "structure": {"cell": {"a": 3.217, "c": 6.519}, "sites": [["Ta", "1a", 0, 0, 0], ["Nb", "2h", 0.5, 0.5, 0.2569], ["Ru", "1b", 0, 0, 0.5]], "relaxed_in": "r²SCAN", "starting_structure": "a calculated one from the Alexandria database"}, "values": {"sites": {"Ru": {"isomer_shift_mm_per_s": -0.02, "quadrupole_coupling_mm_per_s": -0.48, "Vzz_1e21_V_per_m2": -6.22, "asymmetry": 0, "Vzz_axis": "along c"}}}, "ground_state": {"method": "r²SCAN", "program": "dft", "energy_above_hull_meV_per_atom": 46, "magnetic_order": "none"}, "notes_on_the_results": {"notes": ["By Löwdin's projections, Ru's d orbitals hold 7.30 electrons, and dxy + dx²−y² − (dxz + dyz)/2 − dz² is +0.03, with z along the axis of Vzz. These counts move charge from anions to cations, so they compare only between sites with like neighbours, and to about 0.03 electron. A positive imbalance makes Vzz more positive, but uneven p orbitals, which aren't counted, often outweigh it.", "The remaining notes are on the crystal's structure and ground state.", "Another structure of this formula, one from OQMD in space group F-43m, lies 29 meV per atom below the crystal."]}, "run_times": {"this_property": ["r²SCAN single point with electric field gradients (4 atoms, 14,872 k-points): 19 s on 16 vCPUs (Intel Xeon).", "r²SCAN single point with electric field gradients (4 atoms, 5,776 k-points): 38 s on 4 vCPUs (Intel Xeon).", "r²SCAN single point (4 atoms, 3,150 k-points): 27 s on 4 vCPUs (Intel Xeon).", "Together these used 9.4 vCPU-minutes."]}}